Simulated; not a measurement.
{"material": "amorphous Ti₁O₁.₂₂N₀.₅₂ on Si", "family": "amorphous insulators on silicon, germanium and other cubic channels", "design": {"channel": "Si", "host": "Ti", "guest": null, "share": 0.2, "nitrogen": 0.3}, "what": "one periodic stack of amorphous Ti₁O₁.₂₂N₀.₅₂ and Si(001), with two interfaces", "formula": "Ti45N28O64Si88", "method": "A stack is periodic, with two abrupt interfaces on Si(001), and has no native oxide, interlayer, hydrogen or fixed charge. The insulator has just enough extra anions to take the electrons of the faces' cut bonds. The insulator was melted and quenched between the faces by the learned potential PET-MAD, with every mass set to 25 u, under restraints that keep the channel whole, its back bonds free of anions, the anions apart and the film unpolarised. Then r²SCAN relaxed it for up to about eight steps at one k-point, with the channel's inner planes held, and lined up the two sides by the potentials at their atoms. The insulator's edges are medians over 6 cells of the glass alone, which PET-MAD quenched and r²SCAN relaxed. They are from PBE0 with 1/ε∞ of exact exchange, in one snapshot of PET-MAD's zero-point and 300 K vibrations. The channel's edges are HSE06's at r²SCAN's lattice, with the valence edge raised as spin–orbit coupling raises r²SCAN's. The code is our DFT code, but for the channel's lattice and spin–orbit shift and the glass's ε∞, which are VASP's.", "check_against_measurements": {"summary": "This method failed its check, against internal photoemission from one group on 12 channels and photoemission from seven groups on silicon. Between channels, a change in the insulator's conduction edge over the channel's valence edge was 0.68 eV off (root mean square), where 0.5 was allowed and predicting no change gives 0.70. A change of insulator was 0.69 eV off for electrons, against 0.64, and 0.87 for holes, against 0.92. Without silica, both were about twice as far off as predicting no change. Against internal photoemission, the conduction edges of insulators other than silica lay 0.5 eV too low on silicon, on average, and 0.5 eV too high on germanium. Barriers for holes were 0.7 eV too high on average, and Al₂O₃'s and HfO₂'s on silicon 0.9 to 2.3 eV too high. Nine of the alloy channels weren't compared, SiGe among them. The channel's gap, which the barrier for electrons subtracts, is unchecked, as are the density, the permittivity and the bonds.", "properties": {}}, "caveats": ["The potential feels no long-range field, and it sets where the ions near the interface end up, and so the interface's dipole. Melting eight pairs again in r²SCAN moved their mean barriers by up to 0.7 eV, and the standard errors leave that out.", "A stack has a gap if r²SCAN gives it over 0.3 eV at its one k-point. The others are averaged in, and the mean is unsound if they are the majority.", "By our own rule, a cell is partly crystallised if its cations' strongest Bragg peak is over half a perfect crystal's. Glassy ones have 0.15 to 0.4 of it, and some lie between.", "The hybrid's gaps of these glasses can miss those of real films by about 2 eV either way. Silica's is 9.9 eV against a measured 8.9 (Afanas'ev and Stesmans, 2000)."], "against_photoemission": "This very pair wasn't compared. In the check's TiO₂ on Si, the barrier for holes is 1.13 eV above one group's measured value. Nitrogen moves the valence edge, and this design may miss by another amount.", "this_stack": {"electron_barrier_ev": null, "hole_barrier_ev": null, "r2scan_gap_at_one_k_point_ev": 0.146}, "mean_of_all_stacks": {"electron_barrier_ev": null, "hole_barrier_ev": null, "percent_with_a_gap": 0.0}, "partly_crystallised": false, "strongest_bragg_peak_of_the_cations": 0.218, "mean_atom_of_the_channel_faces": {"bonds_to_insulator_anions": 2.0, "bonds_to_insulator_cations": 0.062, "bonds_along_the_face": 0.0, "share_with_under_four_bonds": 0.0}, "largest_force_left_ev_angstrom": 0.126, "quench_ps": 13.8, "structure_from_learned_potential": {"lattice_angstrom": [[10.88, 0.0, 0.0], [0.0, 10.88, 0.0], [0.0, 0.0, 30.691]], "sites_fractional": [["Si", 0.0563, 0.0406, 0.4444], ["Si", 0.254, 0.2533, 0.4269], ["Si", 0.0192, 0.5285, 0.4456], ["Si", 0.233, 0.7299, 0.437], ["Si", 0.5117, 0.0339, 0.4488], ["Si", 0.7172, 0.2323, 0.4462], ["Si", 0.4485, 0.4597, 0.4434], ["Si", 0.7686, 0.7383, 0.4444], ["Si", 0.1129, 0.383, 0.3963], ["Si", 0.3895, 0.1231, 0.3927], ["Si", 0.1293, 0.8826, 0.3973], ["Si", 0.374, 0.6175, 0.3968], ["Si", 0.6138, 0.3711, 0.4005], ["Si", 0.8775, 0.1266, 0.4063], ["Si", 0.6218, 0.872, 0.4076], ["Si", 0.8809, 0.623, 0.3953], ["Si", 0.9921, 0.2478, 0.3556], ["Si", 0.255, 0.0001, 0.3527], ["Si", 0.0026, 0.7547, 0.3536], ["Si", 0.2459, 0.4997, 0.3527], ["Si", 0.5041, 0.254, 0.3511], ["Si", 0.7508, 0.9967, 0.3598], ["Si", 0.5033, 0.7513, 0.357], ["Si", 0.7466, 0.4962, 0.3559], ["Si", 0.125, 0.125, 0.3102], ["Si", 0.375, 0.375, 0.3102], ["Si", 0.125, 0.625, 0.3102], ["Si", 0.375, 0.875, 0.3102], ["Si", 0.625, 0.125, 0.3102], ["Si", 0.875, 0.375, 0.3102], ["Si", 0.625, 0.625, 0.3102], ["Si", 0.875, 0.875, 0.3102], ["Si", 0.0, 0.0, 0.2659], ["Si", 0.25, 0.25, 0.2659], ["Si", 0.0, 0.5, 0.2659], ["Si", 0.25, 0.75, 0.2659], ["Si", 0.5, 0.0, 0.2659], ["Si", 0.75, 0.25, 0.2659], ["Si", 0.5, 0.5, 0.2659], ["Si", 0.75, 0.75, 0.2659], ["Si", 0.125, 0.375, 0.2216], ["Si", 0.375, 0.125, 0.2216], ["Si", 0.125, 0.875, 0.2216], ["Si", 0.375, 0.625, 0.2216], ["Si", 0.625, 0.375, 0.2216], ["Si", 0.875, 0.125, 0.2216], ["Si", 0.625, 0.875, 0.2216], ["Si", 0.875, 0.625, 0.2216], ["Si", 0.0, 0.25, 0.1772], ["Si", 0.25, 0.0, 0.1772], ["Si", 0.0, 0.75, 0.1772], ["Si", 0.25, 0.5, 0.1772], ["Si", 0.5, 0.25, 0.1772], ["Si", 0.75, 0.0, 0.1772], ["Si", 0.5, 0.75, 0.1772], ["Si", 0.75, 0.5, 0.1772], ["Si", 0.125, 0.125, 0.1329], ["Si", 0.375, 0.375, 0.1329], ["Si", 0.125, 0.625, 0.1329], ["Si", 0.375, 0.875, 0.1329], ["Si", 0.625, 0.125, 0.1329], ["Si", 0.875, 0.375, 0.1329], ["Si", 0.625, 0.625, 0.1329], ["Si", 0.875, 0.875, 0.1329], ["Si", 0.0001, 0.9977, 0.0852], ["Si", 0.2468, 0.2505, 0.0883], ["Si", 0.9992, 0.4985, 0.0879], ["Si", 0.251, 0.7447, 0.088], ["Si", 0.5028, 0.9968, 0.0915], ["Si", 0.7465, 0.2547, 0.0863], ["Si", 0.4965, 0.4998, 0.0849], ["Si", 0.7525, 0.7483, 0.0869], ["Si", 0.1137, 0.3651, 0.0427], ["Si", 0.3743, 0.1166, 0.0496], ["Si", 0.1281, 0.8632, 0.0419], ["Si", 0.3596, 0.6142, 0.0391], ["Si", 0.6166, 0.3743, 0.0376], ["Si", 0.8722, 0.1289, 0.0416], ["Si", 0.6199, 0.873, 0.0452], ["Si", 0.8773, 0.622, 0.0416], ["Si", 0.9773, 0.2646, 0.9913], ["Si", 0.277, 0.9768, 0.0025], ["Si", 0.0247, 0.7187, 0.995], ["Si", 0.2064, 0.4965, 0.9916], ["Si", 0.4935, 0.2205, 0.9984], ["Si", 0.7135, 0.0296, 0.0033], ["Si", 0.4734, 0.7668, 0.002], ["Si", 0.7731, 0.4796, 0.9955], ["N", 0.5547, 0.8702, 0.8025], ["O", 0.1964, 0.8098, 0.9224], ["O", 0.2953, 0.9207, 0.5644], ["Ti", 0.2853, 0.7735, 0.8758], ["Ti", 0.1287, 0.4524, 0.7497], ["O", 0.542, 0.7012, 0.9616], ["O", 0.6293, 0.0169, 0.5815], ["O", 0.8992, 0.9361, 0.8829], ["N", 0.0045, 0.4204, 0.8699], ["N", 0.5698, 0.4796, 0.8812], ["O", 0.0622, 0.444, 0.6037], ["Ti", 0.7924, 0.4913, 0.5041], ["O", 0.4963, 0.1597, 0.643], ["O", 0.4012, 0.0037, 0.4842], ["Ti", 0.3563, 0.7991, 0.6079], ["Ti", 0.5329, 0.5643, 0.6354], ["Ti", 0.6172, 0.2101, 0.7827], ["N", 0.22, 0.5012, 0.5431], ["Ti", 0.9922, 0.5265, 0.6578], ["N", 0.9565, 0.6501, 0.6138], ["O", 0.2562, 0.5931, 0.8795], ["O", 0.7644, 0.3379, 0.481], ["O", 0.9775, 0.1436, 0.8332], ["O", 0.7215, 0.62, 0.474], ["Ti", 0.4681, 0.7464, 0.7747], ["Ti", 0.2322, 0.218, 0.9369], ["Ti", 0.5075, 0.3051, 0.6017], ["N", 0.7366, 0.0691, 0.777], ["O", 0.1106, 0.2229, 0.5513], ["O", 0.484, 0.4824, 0.5819], ["Ti", 0.4285, 0.5422, 0.8549], ["Ti", 0.3172, 0.2183, 0.6625], ["Ti", 0.2641, 0.932, 0.5095], ["O", 0.3123, 0.7266, 0.8104], ["Ti", 0.5773, 0.3907, 0.7102], ["Ti", 0.6219, 0.6273, 0.9159], ["O", 0.3557, 0.3998, 0.8312], ["Ti", 0.2105, 0.841, 0.7839], ["O", 0.5866, 0.22, 0.8413], ["O", 0.1505, 0.2414, 0.6788], ["O", 0.3823, 0.9341, 0.8685], ["Ti", 0.1862, 0.3544, 0.5773], ["O", 0.6329, 0.9988, 0.8817], ["O", 0.5194, 0.601, 0.8054], ["Ti", 0.7785, 0.0426, 0.9038], ["O", 0.4561, 0.7116, 0.8817], ["O", 0.4189, 0.7117, 0.5613], ["Ti", 0.8346, 0.371, 0.7219], ["N", 0.5932, 0.2587, 0.5557], ["O", 0.4016, 0.2428, 0.9577], ["O", 0.7669, 0.5292, 0.561], ["N", 0.6272, 0.1214, 0.4718], ["O", 0.9839, 0.7003, 0.8777], ["O", 0.7015, 0.2652, 0.7209], ["O", 0.8472, 0.1327, 0.534], ["Ti", 0.7917, 0.6682, 0.5931], ["O", 0.5989, 0.7361, 0.735], ["O", 0.1614, 0.1519, 0.4501], ["N", 0.157, 0.8875, 0.8454], ["Ti", 0.0448, 0.8114, 0.6099], ["Ti", 0.5882, 0.0149, 0.6385], ["O", 0.8727, 0.3723, 0.983], ["Ti", 0.3669, 0.3493, 0.7768], ["N", 0.9878, 0.0667, 0.7352], ["Ti", 0.9063, 0.0425, 0.7916], ["O", 0.8701, 0.8212, 0.4702], ["O", 0.4694, 0.5237, 0.4905], ["N", 0.8093, 0.8289, 0.7209], ["Ti", 0.3954, 0.0169, 0.7403], ["O", 0.1305, 0.6278, 0.4499], ["Ti", 0.841, 0.7541, 0.8476], ["N", 0.1021, 0.6004, 0.9686], ["O", 0.8951, 0.3924, 0.6679], ["N", 0.8002, 0.2208, 0.8964], ["O", 0.0888, 0.7876, 0.7503], ["O", 0.2278, 0.0628, 0.9633], ["O", 0.2831, 0.7836, 0.4834], ["O", 0.8119, 0.7977, 0.5583], ["Ti", 0.387, 0.5596, 0.5411], ["N", 0.7616, 0.3813, 0.8157], ["O", 0.4989, 0.5493, 0.6971], ["O", 0.7359, 0.5437, 0.9492], ["Ti", 0.6729, 0.1259, 0.5374], ["Ti", 0.9316, 0.4698, 0.8164], ["Ti", 0.0332, 0.8405, 0.9038], ["Ti", 0.73, 0.673, 0.7005], ["N", 0.9651, 0.5108, 0.4986], ["N", 0.691, 0.7478, 0.8787], ["O", 0.1958, 0.7912, 0.6287], ["N", 0.2214, 0.4093, 0.9434], ["O", 0.2249, 0.1694, 0.8801], ["N", 0.885, 0.86, 0.8001], ["Ti", 0.5556, 0.8606, 0.8637], ["Ti", 0.1276, 0.5157, 0.9105], ["O", 0.37, 0.6295, 0.6414], ["N", 0.067, 0.9856, 0.4974], ["N", 0.0652, 0.7398, 0.5437], ["N", 0.3227, 0.2948, 0.6068], ["O", 0.6071, 0.1263, 0.9858], ["Ti", 0.2542, 0.0276, 0.8475], ["Ti", 0.9306, 0.732, 0.7607], ["O", 0.4725, 0.8864, 0.6351], ["O", 0.7472, 0.0233, 0.6623], ["N", 0.8282, 0.6199, 0.8044], ["O", 0.3506, 0.8425, 0.7425], ["Ti", 0.0561, 0.5689, 0.5523], ["Ti", 0.9713, 0.2481, 0.8843], ["Ti", 0.1462, 0.1466, 0.7278], ["O", 0.5532, 0.9842, 0.7169], ["O", 0.981, 0.8929, 0.6568], ["Ti", 0.6696, 0.5129, 0.7906], ["O", 0.453, 0.167, 0.7695], ["N", 0.6756, 0.6671, 0.6412], ["O", 0.5948, 0.4001, 0.645], ["Ti", 0.3274, 0.5139, 0.6933], ["O", 0.7764, 0.9843, 0.9583], ["O", 0.3876, 0.3441, 0.6972], ["Ti", 0.8821, 0.9714, 0.6927], ["Ti", 0.6691, 0.9164, 0.7546], ["O", 0.2545, 0.0228, 0.7851], ["O", 0.1985, 0.2857, 0.7636], ["O", 0.1416, 0.5078, 0.6899], ["Ti", 0.0051, 0.0967, 0.5435], ["O", 0.9695, 0.8121, 0.9581], ["O", 0.9636, 0.3688, 0.7613], ["O", 0.0601, 0.5626, 0.7862], ["O", 0.3816, 0.8778, 0.985], ["N", 0.0424, 0.2234, 0.9422], ["Ti", 0.9504, 0.846, 0.5236], ["O", 0.3474, 0.3484, 0.4535], ["N", 0.298, 0.5038, 0.7515], ["N", 0.7158, 0.5021, 0.7285], ["Ti", 0.682, 0.3294, 0.8683], ["N", 0.5427, 0.3812, 0.7702], ["O", 0.9106, 0.6189, 0.7042], ["O", 0.9958, 0.957, 0.5761], ["N", 0.2906, 0.0714, 0.6992]]}, "structure_after_r2scan": {"lattice_angstrom": [[10.88, 0.0, 0.0], [0.0, 10.88, 0.0], [0.0, 0.0, 30.691]], "sites_fractional": [["Si", 0.0617, 0.0466, 0.4448], ["Si", 0.2579, 0.2579, 0.4286], ["Si", 0.0221, 0.5326, 0.4468], ["Si", 0.2364, 0.7318, 0.4387], ["Si", 0.5138, 0.037, 0.4483], ["Si", 0.7213, 0.2386, 0.4461], ["Si", 0.45, 0.4623, 0.444], ["Si", 0.7697, 0.7412, 0.4452], ["Si", 0.1156, 0.3857, 0.3978], ["Si", 0.3903, 0.1273, 0.3932], ["Si", 0.1337, 0.8857, 0.3986], ["Si", 0.3748, 0.6191, 0.3974], ["Si", 0.6148, 0.3744, 0.4009], ["Si", 0.8806, 0.1302, 0.4069], ["Si", 0.6231, 0.8741, 0.4086], ["Si", 0.8817, 0.6259, 0.3964], ["Si", 0.9952, 0.2507, 0.3559], ["Si", 0.2575, 0.0024, 0.3527], ["Si", 0.0052, 0.7561, 0.3542], ["Si", 0.2468, 0.5013, 0.353], ["Si", 0.5056, 0.2562, 0.3511], ["Si", 0.7524, 0.9987, 0.3601], ["Si", 0.5045, 0.7526, 0.3573], ["Si", 0.7482, 0.4986, 0.3559], ["Si", 0.125, 0.125, 0.3102], ["Si", 0.375, 0.375, 0.3102], ["Si", 0.125, 0.625, 0.3102], ["Si", 0.375, 0.875, 0.3102], ["Si", 0.625, 0.125, 0.3102], ["Si", 0.875, 0.375, 0.3102], ["Si", 0.625, 0.625, 0.3102], ["Si", 0.875, 0.875, 0.3102], ["Si", 0.0, 0.0, 0.2659], ["Si", 0.25, 0.25, 0.2659], ["Si", 0.0, 0.5, 0.2659], ["Si", 0.25, 0.75, 0.2659], ["Si", 0.5, 0.0, 0.2659], ["Si", 0.75, 0.25, 0.2659], ["Si", 0.5, 0.5, 0.2659], ["Si", 0.75, 0.75, 0.2659], ["Si", 0.125, 0.375, 0.2216], ["Si", 0.375, 0.125, 0.2216], ["Si", 0.125, 0.875, 0.2216], ["Si", 0.375, 0.625, 0.2216], ["Si", 0.625, 0.375, 0.2216], ["Si", 0.875, 0.125, 0.2216], ["Si", 0.625, 0.875, 0.2216], ["Si", 0.875, 0.625, 0.2216], ["Si", 0.0, 0.25, 0.1772], ["Si", 0.25, 0.0, 0.1772], ["Si", 0.0, 0.75, 0.1772], ["Si", 0.25, 0.5, 0.1772], ["Si", 0.5, 0.25, 0.1772], ["Si", 0.75, 0.0, 0.1772], ["Si", 0.5, 0.75, 0.1772], ["Si", 0.75, 0.5, 0.1772], ["Si", 0.125, 0.125, 0.1329], ["Si", 0.375, 0.375, 0.1329], ["Si", 0.125, 0.625, 0.1329], ["Si", 0.375, 0.875, 0.1329], ["Si", 0.625, 0.125, 0.1329], ["Si", 0.875, 0.375, 0.1329], ["Si", 0.625, 0.625, 0.1329], ["Si", 0.875, 0.875, 0.1329], ["Si", 0.0011, 0.997, 0.086], ["Si", 0.2483, 0.2491, 0.0893], ["Si", 0.9994, 0.4983, 0.0887], ["Si", 0.2508, 0.746, 0.0884], ["Si", 0.5035, 0.9969, 0.0921], ["Si", 0.7473, 0.2547, 0.087], ["Si", 0.498, 0.5001, 0.0858], ["Si", 0.7527, 0.7483, 0.088], ["Si", 0.1163, 0.3641, 0.0443], ["Si", 0.3742, 0.1161, 0.0505], ["Si", 0.1277, 0.8643, 0.042], ["Si", 0.3637, 0.617, 0.0405], ["Si", 0.6171, 0.3743, 0.0387], ["Si", 0.8751, 0.1292, 0.0429], ["Si", 0.624, 0.8754, 0.0463], ["Si", 0.8763, 0.6222, 0.0429], ["Si", 0.9789, 0.2664, 0.9936], ["Si", 0.2777, 0.9773, 0.0036], ["Si", 0.0238, 0.7171, 0.9974], ["Si", 0.2127, 0.4985, 0.9964], ["Si", 0.4965, 0.2195, 0.0011], ["Si", 0.717, 0.032, 0.0049], ["Si", 0.4764, 0.7718, 0.0052], ["Si", 0.7743, 0.4786, 0.9982], ["N", 0.5555, 0.8763, 0.8087], ["O", 0.1934, 0.8027, 0.9276], ["O", 0.2986, 0.9256, 0.5646], ["Ti", 0.292, 0.7718, 0.8829], ["Ti", 0.1404, 0.4722, 0.7543], ["O", 0.5531, 0.7084, 0.9657], ["O", 0.6199, 0.0184, 0.575], ["O", 0.9017, 0.9389, 0.8839], ["N", 0.0063, 0.4312, 0.8743], ["N", 0.5631, 0.4788, 0.89], ["O", 0.0741, 0.4607, 0.6072], ["Ti", 0.7957, 0.496, 0.5054], ["O", 0.4976, 0.1723, 0.6434], ["O", 0.405, 0.0055, 0.4847], ["Ti", 0.3574, 0.8124, 0.6091], ["Ti", 0.533, 0.5801, 0.6343], ["Ti", 0.6134, 0.2246, 0.7813], ["N", 0.225, 0.5123, 0.5443], ["Ti", 0.004, 0.542, 0.6584], ["N", 0.9608, 0.6625, 0.6154], ["O", 0.2629, 0.5936, 0.8851], ["O", 0.7689, 0.3404, 0.4826], ["O", 0.9761, 0.1561, 0.8356], ["O", 0.724, 0.6247, 0.4763], ["Ti", 0.4749, 0.7497, 0.7792], ["Ti", 0.2375, 0.2213, 0.94], ["Ti", 0.514, 0.3184, 0.6012], ["N", 0.7377, 0.0918, 0.7797], ["O", 0.1036, 0.2391, 0.5527], ["O", 0.4812, 0.4912, 0.5824], ["Ti", 0.4299, 0.5421, 0.8605], ["Ti", 0.3253, 0.2277, 0.6615], ["Ti", 0.2685, 0.9329, 0.5088], ["O", 0.3216, 0.7336, 0.8175], ["Ti", 0.5914, 0.4093, 0.7095], ["Ti", 0.6251, 0.6297, 0.9203], ["O", 0.3628, 0.4035, 0.8323], ["Ti", 0.2193, 0.8474, 0.7922], ["O", 0.5958, 0.2406, 0.8401], ["O", 0.152, 0.2521, 0.6734], ["O", 0.3899, 0.9318, 0.8801], ["Ti", 0.1897, 0.3642, 0.5781], ["O", 0.6377, 0.0051, 0.8844], ["O", 0.5272, 0.6059, 0.8115], ["Ti", 0.7835, 0.0514, 0.9051], ["O", 0.4632, 0.711, 0.8877], ["O", 0.4309, 0.7194, 0.5662], ["Ti", 0.8446, 0.3807, 0.7241], ["N", 0.6115, 0.2709, 0.5588], ["O", 0.4043, 0.2419, 0.9601], ["O", 0.7752, 0.5393, 0.5626], ["N", 0.6265, 0.1296, 0.4721], ["O", 0.9795, 0.7101, 0.8759], ["O", 0.7089, 0.278, 0.7226], ["O", 0.8478, 0.1273, 0.5326], ["Ti", 0.7974, 0.6799, 0.5938], ["O", 0.6149, 0.7291, 0.7446], ["O", 0.1664, 0.1573, 0.4534], ["N", 0.1642, 0.8937, 0.8525], ["Ti", 0.0462, 0.8261, 0.611], ["Ti", 0.5869, 0.0285, 0.6322], ["O", 0.875, 0.3735, 0.985], ["Ti", 0.3736, 0.3587, 0.7774], ["N", 0.9803, 0.0888, 0.7337], ["Ti", 0.9069, 0.0646, 0.7917], ["O", 0.8707, 0.8229, 0.4726], ["O", 0.472, 0.5297, 0.4912], ["N", 0.8004, 0.8531, 0.7194], ["Ti", 0.4001, 0.0218, 0.7448], ["O", 0.1305, 0.6346, 0.4531], ["Ti", 0.8393, 0.7761, 0.849], ["N", 0.1041, 0.5973, 0.9727], ["O", 0.9045, 0.4121, 0.6708], ["N", 0.7994, 0.2318, 0.8984], ["O", 0.0851, 0.8071, 0.7609], ["O", 0.2271, 0.0623, 0.9637], ["O", 0.2917, 0.7799, 0.486], ["O", 0.8223, 0.8147, 0.5624], ["Ti", 0.3895, 0.5733, 0.5404], ["N", 0.7659, 0.4206, 0.8221], ["O", 0.5075, 0.564, 0.6968], ["O", 0.7399, 0.5428, 0.9512], ["Ti", 0.6742, 0.1333, 0.535], ["Ti", 0.942, 0.4942, 0.8213], ["Ti", 0.0338, 0.8411, 0.9067], ["Ti", 0.734, 0.6886, 0.7005], ["N", 0.9688, 0.5163, 0.5007], ["N", 0.6969, 0.7487, 0.8808], ["O", 0.1966, 0.8061, 0.6307], ["N", 0.2282, 0.4089, 0.9483], ["O", 0.2348, 0.1783, 0.8825], ["N", 0.8574, 0.8891, 0.7989], ["Ti", 0.5586, 0.864, 0.8693], ["Ti", 0.132, 0.5128, 0.9162], ["O", 0.3708, 0.6437, 0.6438], ["N", 0.0725, 0.9896, 0.4981], ["N", 0.0688, 0.7493, 0.5457], ["N", 0.3261, 0.2973, 0.6052], ["O", 0.6091, 0.1257, 0.9871], ["Ti", 0.269, 0.0293, 0.8564], ["Ti", 0.9237, 0.7613, 0.759], ["O", 0.4721, 0.9021, 0.6375], ["O", 0.7397, 0.0404, 0.6579], ["N", 0.8406, 0.6466, 0.8014], ["O", 0.3554, 0.8459, 0.7477], ["Ti", 0.0594, 0.5791, 0.5529], ["Ti", 0.9703, 0.26, 0.8874], ["Ti", 0.1427, 0.1696, 0.7233], ["O", 0.5581, 0.9922, 0.727], ["O", 0.9764, 0.9077, 0.6579], ["Ti", 0.6812, 0.5409, 0.7906], ["O", 0.451, 0.183, 0.7711], ["N", 0.6789, 0.6798, 0.6418], ["O", 0.5969, 0.414, 0.6451], ["Ti", 0.3338, 0.5291, 0.6949], ["O", 0.7844, 0.9931, 0.9593], ["O", 0.3846, 0.3607, 0.6945], ["Ti", 0.8737, 0.9919, 0.6906], ["Ti", 0.6829, 0.9294, 0.7651], ["O", 0.2848, 0.0189, 0.796], ["O", 0.1993, 0.3024, 0.7612], ["O", 0.147, 0.5288, 0.6939], ["Ti", 0.0083, 0.1056, 0.5426], ["O", 0.9649, 0.8044, 0.959], ["O", 0.9662, 0.3965, 0.7654], ["O", 0.086, 0.5674, 0.7971], ["O", 0.3839, 0.8796, 0.9862], ["N", 0.0424, 0.2288, 0.9434], ["Ti", 0.9548, 0.8551, 0.5235], ["O", 0.3508, 0.3509, 0.4564], ["N", 0.3106, 0.5212, 0.7538], ["N", 0.729, 0.5133, 0.7283], ["Ti", 0.685, 0.3461, 0.8711], ["N", 0.5454, 0.3965, 0.7681], ["O", 0.9118, 0.6495, 0.7059], ["O", 0.0063, 0.9714, 0.5773], ["N", 0.2915, 0.0898, 0.7053]]}, "definitions": "The barrier for holes is the channel's valence edge less the insulator's, and that for electrons is the insulator's conduction edge less the channel's. By our own rule, the glass's valence edge passes over one filled level for every 20 anions, which in oxides usually puts it 0.2 to 0.7 eV under the highest, and with nitrogen can put it further. Its conduction edge passes over up to as many empty levels that are spread over fewer than ten atoms.", "notes_on_the_results": {"why_null": "Most of this design's stacks have no gap, so charge can cross their interfaces and pin the line-up. The mean barriers are left null, as are those of each stack with no gap."}, "run_times": ["r²SCAN and HSE06 on the channel's crystal in our DFT code (8 atoms): 26 s on 16 vCPUs (Intel Xeon).", "melt, quench and vibrations of the glass with PET-MAD, 6 runs (107 atoms): 1,959 to 2,448 s each on 4 vCPUs (AMD EPYC).", "r²SCAN relaxation of the glass in our DFT code, 6 runs (107 atoms): 174 to 356 s each on 16 vCPUs (AMD EPYC).", "levels of the glass in our DFT code, once with HSE06 and twice with dielectric-dependent PBE0, 6 runs (107 atoms): 289 to 565 s each on 16 vCPUs (AMD EPYC).", "melt and quench of the insulator on the channel with PET-MAD, 10 runs (225 atoms): 580 to 1,264 s each on 16 vCPUs (AMD EPYC, Intel Xeon).", "r²SCAN relaxation of the stack in our DFT code, 10 runs (225 atoms): 143 to 339 s each on 16 vCPUs (AMD EPYC, Intel Xeon)."]}